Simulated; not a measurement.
{"property": "adsorption energy", "adsorbate": "Ga(NEt2)3", "adsorbate_name": "tris(diethylamido)gallium", "adsorbate_formula": "C12H30GaN3", "surface": "α-cristobalite SiO₂(101) with 4.9 single silanols per nm²", "series": ["Adsorption of compounds of Ga on α-cristobalite SiO₂(101) with 4.9 single silanols per nm², changing the ligands", "Adsorption of Ga(NEt2)3 on the metals, nitrides and oxides that meet in selective deposition, changing the surface"], "definition": "The energy of the slab with one adsorbate, less those of the relaxed clean slab and the free adsorbate, so that a negative one means binding. It has no zero-point, thermal or spin–orbit term.", "method": "Plane-wave PAW DFT, with a dipole correction and Gaussian smearing of 0.01 eV, extrapolated to none. r²SCAN+rVV10 relaxed the slabs at a cutoff of 570 eV with the Γ point. rev-vdW-DF2, RPBE-D3, HSE06-D3 and ωB97M-V are self-consistent single points on those structures, at 510 eV (570 for ωB97M-V). D3 is the dftd3 library's, with zero damping for RPBE and Becke–Johnson damping for HSE06. The free adsorbate is in a box, at Γ, relaxed from a conformer that the learned potential OrbMol chose. The DFT code's cutoffs are the middle of a smooth edge, and its single points have its search for lower electronic states. The slab's runs have no spin, and that with the adsorbate was tested for a magnetic state.", "slab": "The slab was cut from the bulk crystal, with two sheets of tetrahedra. Its lowest layers are held at the bulk's places, and their cut bonds are capped with H. Its top was annealed with the learned potential PET-MAD-S 1.6, and r²SCAN+rVV10 then chose among several forms. Its cell has 64 O, 32 Si and 16 H, and one adsorbate on one side, which is 0.61 per nm².", "search": "The learned potential PET-MAD with D3 and another learned potential proposed poses from 240 starts and 48 further moves. DFT took a few steps in 13 trials, and went on to relax 7. The search was for the whole molecule, and didn't look for its reactions, whose products may lie much lower. Starts were put in contact, so a barrier may lie between the gas and a structure here.", "known_errors": "Against 14 measured energies of small molecules on hydroxylated silica, r²SCAN+rVV10 failed our check. It missed them by 0.51 eV on average (95% of their mean), mostly binding too strongly, and changes between like cases by 0.30 eV (326%). The other methods' errors in the energies were 83% in rev-vdW-DF2, 78% in RPBE-D3, 101% in HSE06-D3 and 93% in ωB97M-V. All but one of those cases set a powder against the best site of a small patch of glass, which has deep hollows and strained Si. They leave out additions across a Si–O bond, by a rule made after the first results. On quartz, the one crystal, r²SCAN+rVV10's error was 5%. None of those adsorbates had Ga. In 76 adsorptions of molecules on silicon and, less often, its oxide and nitride, mostly weak ones, the mean differences from our values corrected to CCSD(T) were 8% (0.05 eV) for r²SCAN+rVV10, 10% for rev-vdW-DF2, 12% for ωB97M-V, 15% for RPBE-D3 and 17% for HSE06-D3. In 70 random cases, two searches that were at least as thorough as this one differed by over 0.05 eV in five (by up to 1.2 eV, or about 50%), and in a sixth only one of them found a minimum with the molecule whole. So a lower structure is missed in a few per cent or more. In 25 cases, 1.3 to 2 times the area moved the energy by 0.02 eV on average (1%), and 0.19 at most. In 27 cases on nine crystalline faces, a slab half as thick again moved it by 0.01 eV on average (1%) and 0.08 at most, but on rutile TiO₂(110) the thickness moved it by up to 0.3 eV (12%).", "notes": ["The energies count from a single molecule, but its vapour can be largely dimers or larger clusters, from which it would bind less strongly."], "adsorption_energy_eV": {"r²SCAN+rVV10": -1.36, "rev-vdW-DF2": -1.18, "RPBE-D3": -1.21, "HSE06-D3": -1.34, "ωB97M-V": -1.33}, "agreement": "The 5 functionals agree on the sign. They span 0.18 eV, or 13% of r²SCAN+rVV10's value.", "lower_product_from_another_start": {"about": "So in r²SCAN+rVV10 the whole adsorbate is at best metastable. The barrier to this wasn't calculated and may be high, and other products may lie lower.", "binding": "It has become C12H31GaN3 (with H from the slab, bonded to the surface's O). Within the slab 2 O–H bonds opened and 1 O–H bond formed.", "energy_from_the_same_zero_eV": {"r²SCAN+rVV10": -2.74, "rev-vdW-DF2": -2.45, "RPBE-D3": -2.5, "HSE06-D3": -2.7, "ωB97M-V": -2.76}}, "log10_of_the_desorption_rate_per_s": {"about": "Only an estimate, which takes the binding energy for the barrier. Its prefactor of 1e16 per second is assumed, and could be off by two or three powers of ten. Each 0.1 eV of error in the energy is about another, and r²SCAN+rVV10 mostly binds too strongly, so the true rate is probably higher, and may lie outside the range. A reaction may come first.", "150 °C": {"r²SCAN+rVV10": 0, "range_over_the_functionals": [0, 2]}, "300 °C": {"r²SCAN+rVV10": 4, "range_over_the_functionals": [4, 6]}}, "in_r²SCAN+rVV10": {"geometry": {"about": "A bond here is a distance within 0.4 Å of the sum of two covalent radii, or 0.3 Å with H.", "binding": "No atom of it is within bonding distance of the surface. It accepts 3 hydrogen bonds.", "hydrogen_bonds_ang": [{"surface O–H···N": 1.7}, {"surface O–H···N": 1.86}, {"surface O–H···N": 1.94}], "height_of_its_lowest_C_over_the_outermost_O_ang": 1.06, "its_most_changed_bonds_free_and_adsorbed_ang": {"Ga–N": [[1.828, 1.869], [1.829, 1.854], [1.831, 1.852]], "C–N": [[1.453, 1.475], [1.452, 1.474], [1.453, 1.474], [1.452, 1.471]], "C–H": [[1.103, 1.093], [1.092, 1.087], [1.101, 1.097], [1.103, 1.099]]}, "largest_move_in_the_slab_but_for_H_ang": {"O": 0.36}, "shortest_distance_to_its_periodic_images_ang": 4.97}, "parts_of_the_energy_eV": {"straining_the_slab": 0.4, "straining_the_adsorbate": 0.29, "between_its_periodic_images_without_the_slab": -0.01, "joining_the_two_in_those_shapes": -2.04}, "rVV10's_term_within_the_whole_eV": -0.67, "bader_charges_e": {"net_on_the_adsorbate's_atoms": 0.18, "at_its_closest_bonds_before_and_after": {"surface H (which had bonds to 1 O)": [0.62, 0.62], "adsorbate N (which had bonds to 2 C and 1 Ga)": [-1.26, -1.23]}}, "dipole_of_the_free_adsorbate_debye": 0.34, "shift_of_the_vacuum_level_on_adsorption_eV": -1.16, "structure": {"about": "In Å, from the slab's nearest atom, with z along the outward normal.", "cell_ang": [[12.857, 0.0, 0.0], [-2.052, 12.692, 0.0], [0.0, 0.0, 32.0]], "adsorbate": ["Ga -2.25 0.33 1.59", "C 0.42 0.17 3.80", "C 0.40 -0.18 2.32", "N -0.43 0.71 1.48", "C 0.14 2.08 1.43", "C -0.41 2.95 0.32", "H 0.86 1.16 3.98", "H 1.01 -0.56 4.35", "H -0.59 0.18 4.21", "H 0.04 -1.20 2.19", "H 1.42 -0.16 1.92", "H 0.01 2.59 2.40", "H 1.22 1.96 1.29", "H 0.03 3.94 0.38", "H -0.19 2.55 -0.66", "H -1.49 3.07 0.39", "C -3.08 -2.31 3.93", "C -3.73 -1.81 2.65", "N -2.79 -1.44 1.59", "C -1.90 -2.52 1.16", "C -2.65 -3.76 0.69", "H -3.83 -2.52 4.69", "H -2.51 -3.23 3.77", "H -2.39 -1.56 4.34", "H -4.42 -2.58 2.28", "H -4.35 -0.94 2.89", "H -1.29 -2.13 0.34", "H -1.20 -2.81 1.95", "H -1.95 -4.44 0.21", "H -3.42 -3.50 -0.03", "H -3.12 -4.29 1.52", "C -3.35 2.60 4.02", "C -3.15 2.82 2.53", "N -3.52 1.68 1.68", "C -4.97 1.44 1.73", "C -5.50 0.46 0.70", "H -4.39 2.44 4.28", "H -3.00 3.48 4.58", "H -2.77 1.74 4.36", "H -3.74 3.69 2.20", "H -2.11 3.07 2.35", "H -5.29 1.12 2.73", "H -5.45 2.41 1.56", "H -5.16 0.71 -0.30", "H -6.59 0.48 0.71", "H -5.19 -0.57 0.91"], "nearest_atoms_of_the_slab": ["H 0.00 0.00 0.00", "H -3.51 2.47 -0.01", "H -3.32 -1.10 -0.24", "H 0.43 -2.80 -0.99", "H -5.92 2.79 -0.90", "O -0.85 1.22 -2.54", "O -3.16 -0.60 -1.07", "O 0.31 -0.49 -0.82", "O -3.73 -5.04 -2.13", "O -6.25 0.59 -2.68", "O -3.90 3.07 -0.70", "O 1.73 1.38 -2.11", "Si 0.47 0.34 -2.19", "O -6.85 2.73 -1.18", "O 0.50 -3.76 -1.09", "O -2.59 -2.67 -2.63", "O -2.07 4.56 -2.06", "O 2.10 5.72 -1.04", "O 0.43 4.71 -2.82", "Si -3.36 3.59 -2.13", "Si -2.70 -4.22 -3.07", "O -1.22 -4.84 -2.90", "Si -7.08 1.97 -2.62", "Si -3.39 -1.28 -2.53", "Si -6.39 -0.98 -3.06", "O -4.94 -1.64 -2.85", "Si 0.30 -4.41 -2.57", "O -7.44 -1.72 -2.09"]}}, "orbital_levels_from_the_vacuum_eV": {"about": "A thin slab's edges differ from a thick crystal's, and may be those of either face. An empty level within 1.2 eV of the vacuum is left out.", "r²SCAN+rVV10": {"clean_slab_over_the_whole_zone": {"highest_filled": -8.31, "lowest_empty": -1.59}, "free_adsorbate": {"highest_filled": -4.58}, "with_the_adsorbate_on_the_mesh": {"highest_filled": -5.23, "shares_of_those_on_the_adsorbate": [0.91]}}, "HSE06": {"clean_slab_over_the_whole_zone": {"highest_filled": -9.17, "lowest_empty": -1.4}, "free_adsorbate": {"highest_filled": -5.23}, "with_the_adsorbate_on_the_mesh": {"highest_filled": -5.88, "shares_of_those_on_the_adsorbate": [0.92]}}}, "runs_below": "They are those on the slab with its adsorbate, and any that ran out of memory. The references' had like inputs, and are left out with their warnings. The first steps were stopped after six on purpose, which the DFT code can call a failure.", "run_times": ["relaxations with a learned potential, and not DFT (158 atoms): 65 s on one shared H100.", "search for poses with the learned potential PET-MAD-S 1.6.0 and D3 (158 atoms): 2,478 s on 16 vCPUs (AMD EPYC).", "r²SCAN+rVV10 first steps from several poses in the DFT code, 4 runs (158 atoms): 298 to 539 s each on 8 vCPUs (AMD EPYC).", "r²SCAN+rVV10 relaxation, 7 runs (158 atoms): 257 to 672 s each on 8 vCPUs (AMD EPYC, Intel Xeon).", "run in the DFT code that needed more memory, 2 runs: 139 to 186 s each on 8 vCPUs (AMD EPYC).", "r²SCAN+rVV10 single point, 2 runs (158 atoms): 103 to 204 s each on 16 vCPUs (AMD EPYC).", "rev-vdW-DF2 and RPBE single points, 2 runs (158 atoms): 76 to 86 s each on 8 vCPUs (AMD EPYC).", "HSE06 single point, 2 runs (158 atoms): 14 to 17 s each on one H200.", "ωB97M-V single point, 2 runs (158 atoms): 22 to 24 s each on one H200."]}